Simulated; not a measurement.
{"material": "amorphous SiO₂/largely crystalline HfO₂ with an oxide layer of 50% Ce and 50% Y", "family": "dipole layers between amorphous silica and largely crystalline hafnia", "design": {"dopant": "Y", "codopant": "Ce", "share": 50}, "added_cations_1e14_per_cm2": {"Ce": 3.63, "Y": 3.63}, "method": "Learned potentials made this structure. NEP89 quenched the two films, and PET-MAD relaxed them, and then, with every mass set to 25 u, melted the middle of the stack at 5000 K, held it at 3200 K for 4.5 ps, cooled it to 1400 K in 9 ps and then to 100 K, and relaxed it. r²SCAN at 500 eV (PAW, Γ point, dipole correction) then relaxed it for up to 12 steps, towards 0.12 eV/Å. Atoms tagged 0 stayed where the potentials put them, and those tagged 2 moved as one body. The undoped stacks' and crystalline oxides' values were calculated beforehand in the DFT code, with the same PAW files. A threshold shift is the vacuum step of a blank, which is the same stack with a layer of HfO₂, less this stack's.", "check_against_measurements": "This method missed its check: for six elements, differences between mean shifts were 0.32 V off, where 0.25 was allowed and predicting no change gives 0.44. That supports a large change's direction, and not its size. The other quantities are unchecked. No measured shift was compared for Ce. Measured with Y alone, in other stacks: −0.14 V for 0.1 nm of its oxide, and −0.22 V for 0.7 nm (Zheng et al., IEEE Transactions on Electron Devices, 2022).", "limits": "There is no silicon channel, gate metal or fixed charge, and the layer was put at the interface by hand. The potentials have no explicit long-range electrostatics. PET-MAD's energies favour large dipoles more than r²SCAN's do, so it probably exaggerates differences between layers. The slab's free faces can set its gap. The melt's height is fixed by an assumed volume for each oxide, which the added thickness mostly repeats.", "note": "This is one small glass. Its step scatters from glass to glass by 0.6 to 1.2 V, depending on the layer, so only the mean of many is a prediction. A state's shares are as the DFT code divides it among the atoms, and another division would give other shares.", "zero_of_the_shifts": "The blank only adds HfO₂ to HfO₂, which should shift nothing, yet its vacuum step lies 0.26 ± 0.05 V from that of the stack with no layer, for an unknown cause. So the zero of these shifts is unsure by about that much, and those from the blank were mostly more negative than the measured ones.", "threshold_shift_of_all_cells_V": {"mean": -0.413, "standard_error": 0.062, "cells": 125, "mean_from_the_stack_with_no_layer": -0.145}, "r2SCAN": {"vacuum_step_hafnia_less_silica_eV": -1.999, "slab_gap_eV": 1.328, "highest_filled_state_shares": {"Si": 0.01, "O": 0.93, "Hf": 0.02, "Y": 0.01, "Ce": 0.03}, "lowest_empty_state_shares": {"Si": 0.0, "O": 0.04, "Hf": 0.0, "Y": 0.0, "Ce": 0.95}, "threshold_shift_V": -0.093, "largest_force_left_eV_per_angstrom": 0.08, "dopants": {"Ce": {"effective_coordination_number": 4.1, "oxygen_bond_angstrom": 2.185, "share_of_its_oxygens_on_Si": 0.53, "share_of_its_oxygens_on_Hf": 0.41}, "Y": {"effective_coordination_number": 5.67, "oxygen_bond_angstrom": 2.289, "share_of_its_oxygens_on_Si": 0.52, "share_of_its_oxygens_on_Hf": 0.7}}, "Si_O_Si_bridges": 38, "oxygens_on_one_Si": 21, "O_O_bonds": 0}, "structure_from_the_learned_potentials": {"cell_angstrom": [10.5, 10.5, 29.0], "elements": "Si O Si Si Si O O O O Si O O Si O O O O O Si O O Si O O Si Si O Si O Si O O O O Si O O Si O Si O O O Si Si O Si Si Si O Si O O O Si O O O O O O O O Si O O O O O Si O O O Hf Hf Hf Hf Hf Hf O Hf O Hf O O O O O Hf Hf O O O O Hf O O O Hf O O O O O Hf O O O O Hf Hf Hf Hf O O O O O O O O Hf O Hf O O O Hf O O O O Hf O O O O Hf O Hf O O Hf O O O O O O Y O Y O O Y Y O O Ce Ce O Ce Ce O O O", "tags": "1111011000111011111000110010011000100100011110010011110001100100001101111212212111112121222112222111121212112122121122111121122111221122222212221111111111111111111111", "positions_angstrom": [[9.606, 8.958, 12.811], [9.359, 9.929, 11.462], [5.999, 9.048, 11.054], [2.631, 7.88, 9.22], [8.864, 7.868, 6.203], [10.207, 2.058, 11.557], [2.172, 7.659, 10.754], [5.533, 2.681, 6.54], [7.373, 4.471, 5.9], [2.384, 2.802, 8.756], [9.42, 9.274, 16.474], [9.25, 4.124, 10.205], [8.619, 5.196, 15.378], [10.433, 10.126, 8.431], [9.46, 1.558, 16.946], [8.707, 1.202, 9.64], [9.505, 7.33, 10.13], [3.258, 1.608, 9.522], [8.157, 7.517, 9.284], [9.747, 3.645, 5.252], [7.304, 3.575, 8.345], [9.928, 2.061, 5.632], [6.372, 9.712, 12.509], [1.323, 7.277, 16.58], [4.35, 5.27, 8.66], [6.373, 3.944, 7.051], [3.177, 9.412, 9.091], [0.784, 9.171, 7.419], [3.167, 4.187, 8.541], [5.138, 6.019, 11.474], [0.733, 4.512, 11.876], [6.188, 0.344, 5.522], [8.029, 0.079, 7.367], [1.421, 7.861, 8.105], [0.144, 3.441, 10.849], [2.064, 2.247, 7.293], [4.922, 0.519, 7.874], [7.353, 0.209, 13.341], [10.311, 8.581, 6.282], [8.949, 4.845, 6.033], [3.718, 6.763, 8.74], [4.733, 3.104, 12.986], [8.265, 7.854, 12.488], [8.445, 4.606, 8.868], [4.105, 0.221, 9.238], [1.906, 10.106, 6.736], [2.13, 1.106, 6.159], [9.061, 0.98, 11.212], [5.07, 1.144, 6.374], [5.334, 5.141, 7.392], [10.241, 0.134, 16.83], [1.008, 0.202, 15.882], [5.159, 10.282, 10.391], [7.627, 5.932, 9.372], [7.746, 10.481, 5.761], [3.649, 1.097, 5.576], [9.071, 6.394, 5.528], [8.647, 4.711, 13.833], [8.573, 9.775, 13.949], [9.815, 1.931, 7.261], [0.899, 1.515, 5.161], [3.525, 10.425, 18.603], [9.45, 4.824, 7.59], [9.256, 0.728, 8.2], [8.181, 7.773, 7.688], [7.981, 8.925, 5.322], [5.073, 5.135, 10.098], [7.835, 1.384, 12.276], [8.751, 1.072, 5.044], [3.376, 2.271, 16.341], [7.13, 8.586, 9.963], [1.054, 3.087, 9.578], [5.755, 9.021, 19.83], [7.002, 9.077, 23.527], [3.632, 9.1, 20.03], [8.752, 6.493, 22.428], [5.249, 1.241, 22.425], [3.584, 5.677, 19.512], [5.25, 6.49, 22.429], [10.283, 7.407, 18.877], [5.434, 4.761, 16.801], [7.037, 2.401, 18.928], [1.97, 0.25, 14.126], [5.251, 6.448, 20.35], [1.748, 10.372, 23.896], [5.419, 5.138, 14.941], [0.005, 5.084, 21.948], [3.475, 7.653, 18.688], [0.001, 9.08, 23.527], [1.75, 6.491, 22.432], [10.497, 10.334, 21.943], [5.044, 8.393, 16.291], [3.588, 5.396, 17.368], [3.498, 10.329, 21.941], [0.001, 3.828, 23.529], [7.002, 2.354, 22.137], [1.748, 2.678, 23.953], [3.482, 0.829, 15.634], [7.022, 7.455, 19.53], [1.678, 8.97, 20.413], [1.746, 1.665, 20.305], [8.752, 7.929, 23.954], [2.988, 8.948, 14.266], [5.25, 10.37, 23.898], [7.045, 0.218, 19.684], [0.002, 7.61, 22.137], [2.576, 2.261, 17.762], [10.056, 5.27, 16.207], [8.748, 10.37, 23.902], [10.476, 5.57, 19.759], [8.752, 1.242, 22.427], [3.501, 9.077, 23.526], [10.317, 9.438, 20.028], [1.75, 7.931, 23.956], [4.973, 2.792, 16.65], [8.297, 6.802, 15.477], [7.002, 10.327, 21.942], [3.5, 7.604, 22.14], [7.02, 10.441, 17.673], [8.965, 0.941, 20.252], [7.738, 7.619, 17.728], [7.287, 4.109, 19.891], [10.5, 2.362, 22.134], [3.544, 1.923, 19.505], [8.488, 6.181, 20.338], [7.001, 7.604, 22.138], [8.747, 5.12, 23.899], [1.732, 5.265, 16.334], [9.245, 3.851, 19.668], [8.334, 8.958, 20.012], [5.25, 2.678, 23.952], [3.497, 5.077, 21.946], [9.805, 7.349, 16.934], [4.264, 3.788, 19.518], [6.998, 5.078, 21.944], [3.5, 2.355, 22.138], [5.248, 5.119, 23.901], [3.499, 3.826, 23.529], [8.752, 2.678, 23.955], [1.748, 1.243, 22.424], [1.812, 6.122, 20.373], [5.251, 7.929, 23.952], [7.001, 3.826, 23.527], [1.75, 5.121, 23.908], [7.557, 4.11, 16.079], [6.596, 5.278, 18.466], [5.24, 1.112, 20.352], [10.493, 7.438, 12.929], [2.128, 1.838, 13.101], [7.139, 8.863, 16.032], [0.574, 9.682, 13.228], [7.238, 1.872, 16.743], [0.281, 10.466, 18.377], [1.956, 5.722, 14.404], [0.115, 2.292, 18.898], [2.637, 3.902, 13.209], [2.606, 3.461, 15.513], [3.772, 5.754, 12.32], [8.997, 6.097, 11.916], [3.231, 8.97, 16.69], [6.52, 5.461, 12.157], [2.209, 7.424, 12.879], [6.423, 3.709, 13.587], [6.807, 0.938, 14.687], [0.953, 4.549, 18.334], [5.161, 7.671, 11.332]]}, "structure_after_r2SCAN": {"cell_angstrom": [10.5, 10.5, 29.0], "elements": "Si O Si Si Si O O O O Si O O Si O O O O O Si O O Si O O Si Si O Si O Si O O O O Si O O Si O Si O O O Si Si O Si Si Si O Si O O O Si O O O O O O O O Si O O O O O Si O O O Hf Hf Hf Hf Hf Hf O Hf O Hf O O O O O Hf Hf O O O O Hf O O O Hf O O O O O Hf O O O O Hf Hf Hf Hf O O O O O O O O Hf O Hf O O O Hf O O O O Hf O O O O Hf O Hf O O Hf O O O O O O Y O Y O O Y Y O O Ce Ce O Ce Ce O O O", "tags": "1111011000111011111000110010011000100100011110010011110001100100001101111212212111112121222112222111121212112122121122111121122111221122222212221111111111111111111111", "positions_angstrom": [[9.725, 8.948, 12.771], [9.511, 9.947, 11.435], [6.026, 9.04, 11.031], [2.633, 7.882, 9.211], [8.864, 7.868, 6.203], [10.224, 2.096, 11.582], [2.186, 7.618, 10.742], [5.533, 2.681, 6.54], [7.373, 4.471, 5.9], [2.384, 2.802, 8.756], [9.698, 9.164, 16.293], [9.266, 4.124, 10.197], [8.813, 5.105, 15.235], [10.433, 10.126, 8.431], [9.7, 1.428, 16.829], [8.735, 1.22, 9.641], [9.565, 7.355, 10.068], [3.267, 1.616, 9.53], [8.188, 7.525, 9.272], [9.747, 3.645, 5.252], [7.304, 3.575, 8.345], [9.928, 2.061, 5.632], [6.415, 9.679, 12.496], [1.568, 7.166, 16.455], [4.35, 5.27, 8.66], [6.373, 3.944, 7.051], [3.174, 9.418, 9.106], [0.784, 9.171, 7.419], [3.167, 4.187, 8.541], [5.216, 6.008, 11.442], [0.816, 4.522, 11.819], [6.188, 0.344, 5.522], [8.029, 0.079, 7.367], [1.421, 7.861, 8.105], [0.168, 3.453, 10.833], [2.064, 2.247, 7.293], [4.922, 0.519, 7.874], [7.419, 0.172, 13.296], [10.311, 8.581, 6.282], [8.949, 4.845, 6.033], [3.718, 6.763, 8.74], [4.872, 3.033, 12.864], [8.362, 7.895, 12.423], [8.449, 4.606, 8.864], [4.109, 0.226, 9.24], [1.906, 10.106, 6.736], [2.13, 1.106, 6.159], [9.135, 0.977, 11.194], [5.07, 1.144, 6.374], [5.334, 5.141, 7.392], [10.5, 0.017, 16.699], [1.295, 0.135, 15.794], [5.163, 10.274, 10.398], [7.662, 5.941, 9.39], [7.746, 10.481, 5.761], [3.649, 1.097, 5.576], [9.071, 6.394, 5.528], [8.796, 4.61, 13.694], [8.67, 9.77, 13.902], [9.815, 1.931, 7.261], [0.899, 1.515, 5.161], [3.773, 10.297, 18.426], [9.45, 4.824, 7.59], [9.256, 0.728, 8.2], [8.181, 7.773, 7.688], [7.981, 8.925, 5.322], [5.121, 5.128, 10.07], [7.881, 1.336, 12.225], [8.751, 1.072, 5.044], [3.634, 2.18, 16.174], [7.167, 8.599, 9.953], [1.042, 3.062, 9.558], [6.021, 8.894, 19.66], [7.265, 8.936, 23.37], [3.906, 9.004, 19.876], [9.015, 6.352, 22.272], [5.512, 1.1, 22.269], [3.844, 5.567, 19.373], [5.513, 6.349, 22.273], [10.537, 7.275, 18.721], [5.661, 4.675, 16.683], [7.275, 2.295, 18.797], [2.183, 0.187, 14.001], [5.523, 6.313, 20.203], [2.012, 10.231, 23.74], [5.608, 5.106, 14.844], [0.268, 4.943, 21.792], [3.751, 7.54, 18.556], [0.264, 8.939, 23.371], [2.013, 6.35, 22.276], [10.76, 10.192, 21.787], [5.295, 8.285, 16.155], [3.805, 5.292, 17.246], [3.762, 10.188, 21.785], [0.264, 3.686, 23.373], [7.265, 2.213, 21.981], [2.011, 2.537, 23.797], [3.734, 0.755, 15.439], [7.29, 7.333, 19.379], [1.954, 8.81, 20.266], [2.013, 1.536, 20.152], [9.015, 7.788, 23.798], [3.156, 8.846, 14.199], [5.513, 10.229, 23.742], [7.31, 0.095, 19.528], [0.265, 7.469, 21.981], [2.861, 2.142, 17.605], [10.248, 5.17, 16.067], [9.012, 10.229, 23.746], [10.725, 5.437, 19.598], [9.015, 1.101, 22.271], [3.764, 8.936, 23.37], [10.591, 9.265, 19.877], [2.013, 7.79, 23.8], [5.218, 2.714, 16.471], [8.506, 6.714, 15.312], [7.266, 10.186, 21.786], [3.763, 7.462, 21.984], [7.289, 10.339, 17.527], [9.231, 0.829, 20.096], [8.01, 7.532, 17.58], [7.527, 4.005, 19.751], [10.763, 2.22, 21.978], [3.803, 1.804, 19.339], [8.748, 6.058, 20.189], [7.264, 7.463, 21.982], [9.01, 4.978, 23.743], [1.944, 5.133, 16.238], [9.48, 3.728, 19.543], [8.598, 8.829, 19.87], [5.514, 2.537, 23.795], [3.76, 4.936, 21.79], [10.029, 7.242, 16.774], [4.533, 3.671, 19.346], [7.261, 4.937, 21.787], [3.763, 2.214, 21.982], [5.512, 4.978, 23.745], [3.762, 3.685, 23.373], [9.015, 2.537, 23.799], [2.011, 1.102, 22.268], [2.065, 5.961, 20.213], [5.514, 7.788, 23.796], [7.264, 3.684, 23.371], [2.013, 4.98, 23.752], [7.758, 4.029, 15.951], [6.859, 5.187, 18.322], [5.482, 0.963, 20.19], [10.562, 7.421, 12.922], [2.245, 1.762, 12.946], [7.381, 8.77, 15.882], [0.701, 9.651, 13.221], [7.482, 1.792, 16.619], [0.534, 10.314, 18.242], [2.055, 5.597, 14.299], [0.318, 2.138, 18.804], [2.763, 3.806, 13.082], [2.834, 3.37, 15.375], [3.866, 5.704, 12.29], [9.066, 6.11, 11.853], [3.461, 8.847, 16.545], [6.617, 5.477, 12.106], [2.274, 7.323, 12.86], [6.547, 3.674, 13.46], [6.892, 0.903, 14.632], [1.156, 4.4, 18.162], [5.201, 7.656, 11.305]]}, "run_times": ["melt and quench of 2 cells with the learned potential PET-MAD, 64 runs (166 atoms): 2,122 to 6,489 s each on 4 vCPUs (AMD EPYC, Intel Xeon).", "r²SCAN relaxation, 128 runs (166 atoms): 437 to 18,633 s each on 16 vCPUs (AMD EPYC, Intel Xeon).", "HSE06 single point, 4 runs (166 atoms): 492 to 839 s each on 16 vCPUs (AMD EPYC)."]}